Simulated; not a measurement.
{"formula": "CrNi2Rh", "space_group": "P4/mmm", "property": "orbital make-up of the electronic states", "method": {"name": "r²SCAN, with Löwdin's projections of the states", "program": "our DFT code", "known_error": "In our tests on 61 crystals, our DFT code and VASP agreed within 0.05 eV on a centre and 1 point on a share nine times in ten, but another choice of orbitals often changes a share by 10 to 60% of itself, and typically moves a centre by 0.1 eV, or by 0.3 for an early metal's d and 0.7 for a metal's p."}, "notes": ["Our DFT code projects the states on free atoms' orbitals, made orthogonal by Löwdin's method, and our own script averages over energy, so counts and shares are approximate.", "A shell's centre is the mean energy of the middle 80% of its filled states, over all its element's atoms, and its marks are the means around their 10% and 90% points. Its count includes its share of the bonds, so a formally empty shell has one too.", "Energies are from the Fermi level, and states are counted down to −12 eV, or −17 for Cr 3d. A shell may have gaps between its marks, so its centre is a mean and needn't be a level. Weight in a distant band can pull a mark far out, and the centre too.", "Densities of states are of both spins, and are converged to about 5%, except beside narrow peaks and in dips. Those at the Fermi level are averaged over about 0.1 eV, so beside a steep edge they take in its tail.", "The rest of the states lies in shells that aren't named, such as most elements' outer s, or in no orbital, as between the atoms. Most metals' empty p shells aren't projected on, so their neighbours' counts and shares take in part of that weight.", "The remaining notes are on the crystal's structure and ground state.", "r²SCAN puts the magnetic metals Cr, Fe and Co too low in energy beside many of their compounds, so one that has been made can seem unstable, most of all where that element is among its competing phases.", "r²SCAN can give a metal moments that are too large, or that the real one lacks, and can choose the wrong order."], "values": {"filled_shells": {"Cr 3d": {"electrons_per_atom": 5.0, "centre_eV": -2.48, "lower_mark_eV": -4.8, "upper_mark_eV": -0.5}, "Ni 3d": {"electrons_per_atom": 8.8, "centre_eV": -2.17, "lower_mark_eV": -4.1, "upper_mark_eV": -0.7}, "Rh 4d": {"electrons_per_atom": 8.3, "centre_eV": -3.2, "lower_mark_eV": -5.1, "upper_mark_eV": -0.8}}, "states_at_the_fermi_level_per_eV_per_atom": 1.2, "mean_states_per_eV_per_atom_in_ranges_from_the_fermi_level": {"−1.5 to 0 eV": 1.46, "−0.3 to 0 eV": 1.12, "0 to 0.3 eV": 0.97, "0 to 1.5 eV": 0.78}, "shares_at_the_fermi_level_percent": {"Ni 3d": 55, "Cr 3d": 22, "Rh 4d": 18, "the rest": 5}, "states_at_the_fermi_level_per_eV_per_atom_of_its_element": {"Cr 3d": 1.06, "Ni 3d": 1.33, "Rh 4d": 0.87}}, "structure": {"cell": {"a": 3.61, "c": 3.669}, "sites": [["Cr", "1a", 0, 0, 0], ["Ni", "2e", 0, 0.5, 0.5], ["Rh", "1c", 0.5, 0.5, 0]], "relaxed_in": "r²SCAN", "starting_structure": "a calculated one from the Alexandria database"}, "ground_state": {"method": "r²SCAN", "program": "our DFT code", "energy_above_hull_meV_per_atom": 41, "magnetic_order": "ferrimagnetic"}, "notes_on_the_results": {"notes": ["Within 1.5 eV of the Fermi level the density of states, per eV and atom and averaged over about 0.1 eV, is highest (1.96) at the lower end of that range. Within 1.5 eV of the Fermi level it is lowest (0.47) at +0.95 eV."]}, "run_times": {"this_property": ["Our DFT code, r²SCAN single point with density of states (4 atoms, 10×10×10 k-mesh, 18×18×18 k-mesh for the density of states, spin-polarised): 72 s on 4 vCPUs (AMD EPYC)."]}}